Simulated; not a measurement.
{"formula": "Cu3Au", "space_group": "Pm-3m", "property": "surface energy and work function", "of": {"face": "(1 1 1)", "termination": "Cu3Au, with Cu3Au at 2.16 Å beneath it as cut"}, "method": {"name": "r²SCAN on a slab", "program": "dft", "known_error": "In our r²SCAN tests, work functions were 0.2 eV too low on average and up to 0.7 (37 faces of 16 crystals), and five elements' mean surface energies within 21% of measurement; compounds' are untested."}, "notes": ["The surface stress is rough: in our test on one face of a metal, it went from 0.8 to 1.9 N/m with the mesh and the thickness.", "The cut breaks 24.8 Cu–Au (2.64 Å) and 24.8 Cu–Cu (2.64 Å) bonds per nm², for the two new faces together.", "The slab is bare and stoichiometric. A learned potential (PET-OMat) chose its cut and starting positions, from which r²SCAN relaxed it. A reconstruction may have been missed, and no other thickness was tried.", "The values leave out spin–orbit coupling."], "values": {"surface_energy_J_per_m2": 1.33, "work_function_eV": 4.89, "tensile_surface_stress_averaged_over_directions_N_per_m": 2.1, "outer_atoms_move_out_from_slab_middle_A": {"Au": 0.04, "Cu": -0.06}}, "structure": {"cell": {"a": 3.734}, "sites": [["Cu", "3c", 0, 0.5, 0.5], ["Au", "1a", 0, 0, 0]], "relaxed_in": "r²SCAN", "starting_structure": "a measured one from the Crystallography Open Database", "slab": {"atoms": 28, "thickness_A": 15.1, "surface_cell": {"a": 5.28, "b": 5.28, "gamma": 60.0}}}, "ground_state": {"method": "r²SCAN", "program": "dft", "energy_above_hull_meV_per_atom": 0, "magnetic_order": "none"}, "run_times": {"this_property": ["The learned potential PET-OMat, screening and relaxations of candidate slabs, 3 runs (at most 112 atoms): from 31 s (1 face) to 65 s (8 faces) on 16 vCPUs, summing to 2.2 min.", "r²SCAN relaxation in a fixed cell, 4 runs (cell with vacuum): from 44 s (28 atoms, 49 k-points, 4 steps) to 4.3 min (48 atoms, 35 k-points, 4 steps) on 16 vCPUs (AMD EPYC), summing to 8.3 min.", "r²SCAN single point, 3 runs (cell with vacuum): from 25 s (28 atoms, 121 k-points) to 3.2 min (48 atoms, 88 k-points) on 16 vCPUs (AMD EPYC), summing to 4.9 min.", "r²SCAN single point, 5 runs: from 31 s (4 atoms, 4,050 k-points) to 4.3 min (8 atoms, 2,200 k-points) on 4 vCPUs (Intel Xeon), summing to 9.8 min.", "Together these used 4.8 vCPU-hours.", "These runs were for 4 cuts of its faces together."]}}